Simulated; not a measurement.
{"formula": "Cu3SbSe3", "space_group": "Pnma", "property": "a calculation that gave no result", "of": "the paramagnet's gap, local moments and mass enhancement, from its d electrons' repulsion", "method": {"name": "DFT+DMFT, starting from the crystal as relaxed in r²SCAN", "program": "Quantum ESPRESSO 7.5", "settings": {"double_counting": "fixed", "bands": "pbesol", "kelvin": 600, "anion_u": true}, "in_general": "Dynamical mean-field theory solves open d shells' density–density repulsion by quantum Monte Carlo, without magnetic order, spin–orbit coupling or correlations between atoms. It starts from DFT, with a fixed U lowering anions' p levels. U is from linear response (±0.5 eV), and J 70% of the atom's. Gaps are mostly within 1 eV of measurement (Fe₂O₃'s is nearly doubled), γ within about threefold. Some Mott insulators stay metallic. This calculation starts from PBEsol's bands. In our tests its gaps on r²SCAN's and PBEsol's bands differed by up to about 0.8 eV, either way. On r²SCAN's its γ was lower in 9 of 10 metals, typically by 15%, and so further below measurement in 8. On r²SCAN's bands over a third of the high-spin oxides of Mn, Fe and Co didn't settle, and so got no values. On PBEsol's, the fluoride MnF₂'s gap is 2 to 4 eV too narrow. Quantum ESPRESSO gives the bands and U. TRIQS gives the orbitals and lattice sums, and w2dynamics the Monte Carlo, which TRIQS repeats. Our own scripts run the loop, fit the self-energy, and derive gaps, masses and γ."}, "notes": ["Its times may leave out other runs that it had begun."], "structure": {"cell": {"a": 8.017, "b": 10.604, "c": 6.829}, "sites": [["Cu", "4c", 0.209, 0.25, 0.0532], ["Cu", "8d", 0.1034, 0.0508, 0.2269], ["Sb", "4c", 0.2472, 0.25, 0.6165], ["Se", "4c", 0.0089, 0.25, 0.3555], ["Se", "8d", 0.1576, 0.0598, 0.8449]], "relaxed_in": "r²SCAN", "starting_structure": "a measured one from the Crystallography Open Database"}, "notes_on_the_results": {"notes": ["In PBEsol without spin, the d shells of Cu1 and Cu2 have under 0.25 states in the nearest 1.5 eV of the filled bands or of the empty ones. That is this method's cut-off, so it finds no open shell to correlate."]}, "run_times": {"this_calculation": ["Quantum ESPRESSO, PBEsol ground state with its orbital projections (28 atoms): 3.6 min on 16 vCPUs (AMD EPYC)."]}}